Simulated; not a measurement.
{"material": "amorphous SiO₂/largely crystalline HfO₂ with an oxide layer of 50% P and 50% Y", "family": "dipole layers between amorphous silica and largely crystalline hafnia", "design": {"dopant": "P", "codopant": "Y", "share": 50}, "added_cations_1e14_per_cm2": {"P": 3.63, "Y": 3.63}, "method": "Learned potentials made this structure. NEP89 quenched the two films, and PET-MAD relaxed them, and then, with every mass set to 25 u, melted the middle of the stack at 5000 K, held it at 3200 K for 4.5 ps, cooled it to 1400 K in 9 ps and then to 100 K, and relaxed it. r²SCAN at 500 eV (PAW, Γ point, dipole correction) then relaxed it for up to 12 steps, towards 0.12 eV/Å. Atoms tagged 0 stayed where the potentials put them, and those tagged 2 moved as one body. A threshold shift is the vacuum step of a blank, which is the same stack with a layer of HfO₂, less this stack's. In trials with P alone, no chain of bonds joined the silica to the hafnia in 3 of 16 cells. The shift of such a cell is that of two separate faces with the oxide between them, and not of a bonded gate stack.", "check_against_measurements": "This method missed its check: for six elements, differences between mean shifts were 0.32 V off, where 0.25 was allowed and predicting no change gives 0.44. That supports a large change's direction, and not its size. The other quantities are unchecked. No measured shift was compared for P. Measured with Y alone, in other stacks: −0.14 V for 0.1 nm of its oxide, and −0.22 V for 0.7 nm (Zheng et al., IEEE Transactions on Electron Devices, 2022).", "limits": "There is no silicon channel, gate metal or fixed charge, and the layer was put at the interface by hand. The potentials have no explicit long-range electrostatics. PET-MAD's energies favour large dipoles more than r²SCAN's do, so it probably exaggerates differences between layers. The slab's free faces can set its gap.", "note": "This is one small glass. Its step scatters by about 0.8 V from glass to glass, so only the mean of many is a prediction. A state's shares are as the DFT code divides it among the atoms, and another division would give other shares.", "caution": "Some of these results are doubtful; see the notes after them.", "zero_of_the_shifts": "The blank only adds HfO₂ to HfO₂, which should shift nothing, yet its vacuum step lies 0.26 ± 0.05 V from that of the stack with no layer, for an unknown cause. So the zero of these shifts is unsure by about that much, and those from the blank were mostly more negative than the measured ones.", "threshold_shift_of_all_cells_V": {"mean": -0.352, "standard_error": 0.103, "cells": 126, "mean_from_the_stack_with_no_layer": -0.091}, "r2SCAN": {"vacuum_step_hafnia_less_silica_eV": -0.078, "slab_gap_eV": 3.929, "highest_filled_state_shares": {"O": 0.96, "Si": 0.0, "Hf": 0.01, "Y": 0.01, "P": 0.02}, "lowest_empty_state_shares": {"O": 0.66, "Si": 0.23, "Hf": 0.01, "Y": 0.1, "P": 0.0}, "threshold_shift_V": -1.744, "largest_force_left_eV_per_angstrom": 0.076, "dopants": {"P": {"effective_coordination_number": 3.91, "oxygen_bond_angstrom": 1.54, "share_of_its_oxygens_on_Si": 0.13, "share_of_its_oxygens_on_Hf": 0.33}, "Y": {"effective_coordination_number": 4.77, "oxygen_bond_angstrom": 2.218, "share_of_its_oxygens_on_Si": 0.11, "share_of_its_oxygens_on_Hf": 0.5}}, "Si_O_Si_bridges": 46, "oxygens_on_one_Si": 4, "O_O_bonds": 0}, "structure_from_the_learned_potentials": {"cell_angstrom": [10.5, 10.5, 30.0], "elements": "O O Si O O O O O O Si Si Si Si O O Si O Si O O O Si Si O O Si O O Si O O O O Si O Si Si O O Si O O O O O O O O Si O O O Si O O O O Si Si Si Si O Si Si O O O O O Si O O Hf O O Hf O Hf Hf O O O Hf Hf O O Hf O Hf O Hf O O O Hf O Hf O O O O O Hf O O O O O O O O O O O O O O O O Hf O O Hf Hf O O O Hf O O Hf Hf O O O Hf O O Hf Hf O Hf Hf Hf O O O O Y O Y O P O O O O Y P P O O O O O O Y P", "tags": "110010010100100011101110111010101001111001101001011001010110000100111010212121212121211122222212111112212222111211112111111211222211222212212122111111111111111111111111", "positions_angstrom": [[1.019, 2.797, 13.369], [4.349, 8.438, 9.983], [0.344, 5.976, 6.277], [9.718, 9.804, 5.466], [5.054, 2.367, 10.577], [4.152, 6.838, 7.964], [7.251, 0.693, 5.35], [7.978, 3.18, 13.616], [0.529, 8.757, 7.584], [7.004, 10.23, 11.429], [0.458, 9.596, 8.956], [3.5, 6.407, 6.537], [5.058, 5.446, 11.462], [6.832, 5.11, 6.827], [0.654, 3.058, 8.009], [5.507, 4.121, 6.696], [6.908, 10.263, 9.823], [9.388, 8.293, 11.254], [7.967, 5.614, 9.183], [6.113, 8.684, 7.97], [2.938, 2.459, 8.986], [4.261, 3.297, 9.472], [8.001, 5.495, 10.775], [4.323, 5.068, 6.08], [0.318, 8.45, 12.089], [1.557, 9.423, 11.649], [2.704, 4.879, 13.944], [5.189, 3.599, 8.204], [1.332, 2.079, 9.065], [5.562, 2.706, 5.824], [4.156, 4.783, 10.258], [8.28, 10.356, 7.553], [7.192, 1.3, 11.814], [6.818, 10.139, 8.236], [4.544, 0.043, 5.434], [2.531, 3.338, 13.644], [4.788, 2.728, 12.137], [5.624, 9.45, 11.996], [9.691, 8.966, 9.788], [5.759, 1.071, 5.987], [3.595, 9.379, 7.584], [6.512, 6.034, 11.137], [8.233, 3.928, 11.187], [9.48, 6.137, 7.207], [3.184, 2.867, 12.221], [8.721, 3.647, 7.557], [3.735, 7.748, 5.575], [1.692, 9.382, 10.037], [0.486, 8.895, 5.95], [0.996, 2.406, 10.599], [9.014, 6.698, 11.279], [1.92, 6.02, 6.755], [4.563, 8.34, 8.388], [9.575, 1.715, 12.052], [1.916, 9.595, 5.505], [4.379, 6.834, 12.127], [0.292, 7.362, 5.381], [4.434, 8.43, 11.576], [8.21, 2.568, 12.195], [8.717, 0.44, 6.082], [3.476, 9.358, 5.956], [0.119, 4.393, 5.798], [10.071, 3.192, 6.793], [0.654, 1.86, 12.082], [9.642, 1.796, 6.08], [0.574, 0.648, 8.58], [2.968, 8.822, 12.288], [1.356, 0.395, 12.252], [4.786, 0.503, 15.468], [8.234, 5.179, 7.694], [8.208, 9.22, 11.883], [5.866, 0.78, 7.583], [6.577, 5.892, 23.123], [8.254, 5.609, 19.003], [4.828, 7.006, 22.832], [6.573, 6.851, 19.36], [6.576, 4.52, 24.595], [4.766, 4.11, 20.42], [1.33, 3.229, 24.223], [6.456, 8.318, 20.736], [3.079, 4.52, 24.594], [3.819, 7.956, 15.667], [8.329, 8.479, 24.219], [4.817, 9.562, 20.445], [1.331, 9.734, 22.637], [0.541, 3.363, 18.657], [8.283, 4.24, 20.524], [6.461, 0.375, 20.963], [3.077, 5.892, 23.121], [3.078, 9.77, 24.595], [10.078, 0.646, 23.119], [10.078, 4.522, 24.596], [3.079, 2.079, 24.65], [6.579, 7.329, 24.648], [1.352, 9.598, 20.506], [1.33, 4.484, 22.64], [9.983, 6.88, 19.266], [10.013, 5.641, 20.943], [5.018, 2.813, 18.83], [2.88, 10.187, 17.204], [0.977, 0.45, 18.874], [8.327, 4.484, 22.641], [8.329, 3.228, 24.223], [10.122, 8.369, 20.678], [10.078, 2.081, 24.647], [3.078, 7.328, 24.646], [4.828, 1.757, 22.833], [10.078, 7.332, 24.647], [8.314, 2.876, 18.986], [0.696, 6.709, 14.963], [8.249, 8.056, 19.008], [8.327, 9.734, 22.635], [10.085, 3.084, 20.906], [10.175, 0.371, 21.061], [5.089, 0.182, 18.734], [10.201, 2.571, 16.484], [8.328, 7.008, 22.832], [4.8, 5.655, 19.068], [6.598, 5.643, 20.973], [6.631, 1.632, 19.242], [3.092, 0.34, 20.789], [6.559, 3.106, 20.782], [9.909, 1.672, 19.482], [6.578, 0.643, 23.123], [3.085, 5.603, 21.008], [2.904, 3.149, 20.278], [10.078, 9.772, 24.589], [1.33, 8.479, 24.22], [4.828, 9.73, 22.638], [1.33, 1.76, 22.832], [8.299, 9.388, 20.569], [1.289, 4.309, 20.525], [4.829, 4.482, 22.638], [6.579, 2.079, 24.649], [6.579, 9.77, 24.594], [4.829, 8.476, 24.222], [1.397, 8.272, 18.844], [8.328, 1.76, 22.832], [3.078, 0.643, 23.124], [4.65, 9.367, 16.803], [1.328, 7.009, 22.831], [3.094, 6.882, 19.398], [10.077, 5.894, 23.124], [4.829, 3.228, 24.221], [6.763, 9.414, 16.514], [8.377, 0.358, 19.301], [5.331, 4.228, 12.503], [2.211, 2.692, 17.017], [2.733, 6.954, 14.155], [3.121, 8.318, 20.754], [8.041, 2.923, 15.658], [9.226, 10.017, 16.826], [4.817, 1.877, 14.853], [9.163, 5.175, 15.66], [5.725, 2.871, 15.505], [10.229, 6.959, 17.169], [7.99, 0.687, 15.006], [0.828, 9.493, 17.164], [7.833, 0.031, 16.37], [0.851, 3.316, 17.119], [3.344, 2.419, 14.743], [5.212, 1.692, 13.318], [7.312, 1.262, 17.22], [4.775, 8.129, 18.633], [1.373, 5.793, 19.136], [0.974, 4.805, 16.563], [3.211, 1.519, 18.641], [10.4, 5.929, 16.026]]}, "structure_after_r2SCAN": {"cell_angstrom": [10.5, 10.5, 30.0], "elements": "O O Si O O O O O O Si Si Si Si O O Si O Si O O O Si Si O O Si O O Si O O O O Si O Si Si O O Si O O O O O O O O Si O O O Si O O O O Si Si Si Si O Si Si O O O O O Si O O Hf O O Hf O Hf Hf O O O Hf Hf O O Hf O Hf O Hf O O O Hf O Hf O O O O O Hf O O O O O O O O O O O O O O O O Hf O O Hf Hf O O O Hf O O Hf Hf O O O Hf O O Hf Hf O Hf Hf Hf O O O O Y O Y O P O O O O Y P P O O O O O O Y P", "tags": "110010010100100011101110111010101001111001101001011001010110000100111010212121212121211122222212111112212222111211112111111211222211222212212122111111111111111111111111", "positions_angstrom": [[0.64, 2.908, 13.209], [4.31, 8.49, 9.965], [0.344, 5.976, 6.277], [9.718, 9.804, 5.466], [4.86, 2.41, 10.669], [4.152, 6.838, 7.964], [7.251, 0.693, 5.35], [7.782, 3.102, 13.624], [0.529, 8.757, 7.584], [6.915, 10.216, 11.444], [0.458, 9.596, 8.956], [3.5, 6.407, 6.537], [4.971, 5.492, 11.454], [6.832, 5.11, 6.827], [0.654, 3.058, 8.009], [5.507, 4.121, 6.696], [6.905, 10.27, 9.824], [9.341, 8.293, 11.268], [7.97, 5.599, 9.189], [6.113, 8.684, 7.97], [2.908, 2.479, 8.978], [4.221, 3.335, 9.471], [7.932, 5.485, 10.787], [4.323, 5.068, 6.08], [0.302, 8.428, 12.124], [1.504, 9.473, 11.64], [2.093, 5.139, 13.81], [5.189, 3.599, 8.204], [1.316, 2.078, 9.058], [5.562, 2.706, 5.824], [4.122, 4.833, 10.201], [8.28, 10.356, 7.553], [6.95, 1.279, 11.878], [6.818, 10.139, 8.236], [4.544, 0.043, 5.434], [2.08, 3.586, 13.527], [4.474, 2.844, 12.191], [5.57, 9.413, 11.996], [9.701, 8.955, 9.806], [5.759, 1.071, 5.987], [3.595, 9.379, 7.584], [6.449, 6.025, 11.124], [8.111, 3.918, 11.209], [9.48, 6.137, 7.207], [2.891, 3.17, 12.17], [8.721, 3.647, 7.557], [3.735, 7.748, 5.575], [1.675, 9.393, 10.038], [0.486, 8.895, 5.95], [0.868, 2.41, 10.55], [8.958, 6.701, 11.287], [1.92, 6.02, 6.755], [4.563, 8.34, 8.388], [9.342, 1.641, 11.899], [1.916, 9.595, 5.505], [4.285, 6.865, 12.041], [0.292, 7.362, 5.381], [4.351, 8.438, 11.57], [8.01, 2.53, 12.19], [8.717, 0.44, 6.082], [3.476, 9.358, 5.956], [0.119, 4.393, 5.798], [10.071, 3.192, 6.793], [0.41, 1.867, 11.995], [9.642, 1.796, 6.08], [0.574, 0.648, 8.58], [2.903, 8.911, 12.272], [1.174, 0.431, 12.226], [3.978, 0.709, 15.567], [8.234, 5.179, 7.694], [8.178, 9.245, 11.877], [5.866, 0.78, 7.583], [5.578, 5.969, 23.18], [7.27, 5.703, 19.057], [3.829, 7.082, 22.889], [5.582, 6.938, 19.407], [5.576, 4.596, 24.652], [3.795, 4.214, 20.481], [0.33, 3.305, 24.28], [5.452, 8.399, 20.78], [2.08, 4.596, 24.651], [2.836, 8.166, 15.693], [7.329, 8.555, 24.276], [3.83, 9.659, 20.51], [0.332, 9.81, 22.693], [-0.324, 3.406, 18.699], [7.304, 4.331, 20.579], [5.464, 0.463, 21.012], [2.078, 5.969, 23.177], [2.078, 9.846, 24.652], [9.079, 0.722, 23.176], [9.079, 4.598, 24.652], [2.079, 2.155, 24.706], [5.579, 7.405, 24.705], [0.367, 9.685, 20.565], [0.33, 4.56, 22.696], [8.993, 6.97, 19.322], [9.018, 5.732, 20.994], [4.042, 2.92, 18.894], [1.941, 10.36, 17.228], [0.013, 0.54, 18.933], [7.327, 4.56, 22.697], [7.329, 3.305, 24.279], [9.144, 8.458, 20.719], [9.079, 2.157, 24.704], [2.078, 7.404, 24.702], [3.829, 1.834, 22.889], [9.079, 7.408, 24.704], [7.362, 2.98, 19.031], [-0.174, 6.758, 15.02], [7.262, 8.149, 19.072], [7.327, 9.81, 22.692], [9.113, 3.178, 20.942], [9.195, 0.461, 21.112], [4.121, 0.286, 18.782], [9.427, 2.6, 16.519], [7.328, 7.084, 22.888], [3.809, 5.76, 19.13], [5.602, 5.723, 21.019], [5.664, 1.734, 19.282], [2.108, 0.428, 20.839], [5.591, 3.186, 20.829], [8.943, 1.761, 19.535], [5.578, 0.719, 23.179], [2.095, 5.697, 21.063], [1.938, 3.244, 20.374], [9.078, 9.848, 24.645], [0.33, 8.555, 24.276], [3.828, 9.807, 22.695], [0.33, 1.836, 22.889], [7.306, 9.473, 20.627], [0.319, 4.4, 20.589], [3.83, 4.558, 22.694], [5.58, 2.155, 24.705], [5.579, 9.846, 24.651], [3.829, 8.553, 24.278], [0.436, 8.378, 18.89], [7.328, 1.836, 22.888], [2.078, 0.719, 23.18], [3.711, 9.521, 16.892], [0.328, 7.085, 22.887], [2.103, 6.981, 19.456], [9.078, 5.97, 23.18], [3.83, 3.304, 24.278], [5.82, 9.509, 16.602], [7.398, 0.456, 19.381], [5.152, 4.292, 12.537], [1.417, 2.851, 17.044], [1.802, 7.161, 14.176], [2.137, 8.407, 20.812], [7.345, 2.956, 15.651], [8.294, 10.073, 16.92], [4.186, 2.027, 14.886], [8.303, 5.215, 15.687], [5.112, 3.032, 15.493], [9.293, 7.02, 17.209], [7.099, 0.708, 15.06], [-0.086, 9.618, 17.218], [6.913, 0.099, 16.444], [0.033, 3.396, 17.173], [2.782, 2.699, 14.706], [4.68, 1.753, 13.381], [6.434, 1.356, 17.268], [3.768, 8.243, 18.663], [0.383, 5.888, 19.205], [0.092, 4.895, 16.64], [2.243, 1.629, 18.738], [9.515, 5.992, 16.085]]}, "notes_on_the_results": {"known_limit": "The melt's height was fixed by an assumed volume for each oxide, mostly near its crystal's, so the added thickness largely repeats that input, and says little about which volumes suit a glass. Also, the blank's own HfO₂ opens about two Si–O–Si bridges a cell, and leaves about four more oxygens on one Si, so a gain in bridges against the blank needn't mean that a layer makes any. "}, "run_times": ["melt and quench of 2 cells with the learned potential PET-MAD, 64 runs (168 atoms): 2,067 to 4,628 s each on 4 vCPUs (AMD EPYC, Intel Xeon).", "r²SCAN relaxation, 128 runs (168 atoms): 126 to 1,154 s each on 16 vCPUs (AMD EPYC, Intel Xeon).", "HSE06 single point, 4 runs (168 atoms): 426 to 1,003 s each on 16 vCPUs (AMD EPYC, Intel Xeon)."]}